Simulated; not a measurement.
{"formula": "TlNpTiO6", "space_group": "P312", "property": "band gap", "method": {"name": "HSE06, without phonons or spin–orbit coupling, but for the values that name the coupling", "program": "dft", "known_error": "In our three tests on gaps that end in an empty f level, HSE06 without spin–orbit coupling lay 0 to 1.1 eV above the measured optical gap."}, "notes": ["The change that spin–orbit coupling makes to the gap is from HSE06 made self-consistent with it.", "The remaining notes are on the crystal's structure and ground state.", "The ground state's two gaps alone don't show whether spin–orbit coupling has inverted the bands."], "values": {"band_gap_eV": 2.29, "gap_type": "indirect", "valence_top_at": "A", "conduction_bottom_at": "Γ", "least_direct_gap_eV": 2.34, "least_direct_gap_at": "A", "band_gap_with_spin_orbit_eV": 1.99, "least_direct_gap_with_spin_orbit_eV": 2.05}, "structure": {"cell": {"a": 5.394, "c": 5.994}, "sites": [["Tl", "1a", 0, 0, 0], ["Np", "1d", "1/3", "2/3", 0.5], ["Ti", "1f", "2/3", "1/3", 0.5], ["O", "6l", 0.3902, 0.0062, 0.3206]], "relaxed_in": "r²SCAN", "starting_structure": "a calculated one from the Alexandria database"}, "ground_state": {"method": "r²SCAN", "program": "dft", "energy_above_hull_meV_per_atom": 112, "band_gap_eV": 1.06, "band_gap_with_spin_orbit_eV": 0.72, "magnetic_order": "none"}, "run_times": {"this_property": ["HSE06 single point with band energies (9 atoms, 5×5×5 k-mesh, bands at 5 k-points): 69 s on 16 vCPUs (Intel Xeon).", "HSE06+SOC single point with band energies (9 atoms, 5×5×5 k-mesh, bands at 2 k-points): 7.7 min on 16 vCPUs (Intel Xeon).", "Together these used 2.4 vCPU-hours."]}}